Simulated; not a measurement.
{"formula": "Ba3Ga4Sn7", "space_group": "C2/m", "property": "electric field gradients and quadrupole couplings", "method": {"name": "r²SCAN", "program": "dft", "known_error": "In our tests on 74 crystals, 83 quadrupole couplings of various elements lay typically 10% from the measured ones, and within 25% four times in five, though small ones can be far off."}, "notes": ["The gradients are for atoms at rest. Vzz is the tensor's principal value of largest size. A coupling is the size of eQVzz/h, for the isotope's tabulated quadrupole moment Q (Stone, IAEA, INDC(NDS)-0833, 2021). A site's number counts its element's sites in the structure's order.", "Spin–orbit coupling is left out, which can move the gradients at and beside Sn. In our tests it moved some heavy elements' by next to nothing, and Bi's in Bi₂Se₃ by over half.", "The remaining notes are on the crystal's structure and ground state.", "r²SCAN puts grey tin, the reference for Sn, about 0.1 eV per atom too far below white tin, the metal (against the real difference in Mehl et al., arXiv:2010.07168). So a metal's formation energy can be about 0.1 eV too high for each Sn atom, as our fit to measured intermetallics also finds, with a wide scatter. That changes its energy above the hull only where elemental Sn is a competing phase."], "caution": "Some of these results are doubtful; see the notes after them.", "values": {"sites": {"Ba1": {"Vzz_1e21_V_per_m2": -1.11, "asymmetry": 0.87, "isotope": "137Ba", "quadrupole_coupling_size_MHz": 6.32, "highest_NQR_line_MHz": 3.54}, "Ba2": {"Vzz_1e21_V_per_m2": -2.13, "asymmetry": 0.48, "isotope": "137Ba", "quadrupole_coupling_size_MHz": 12.1, "highest_NQR_line_MHz": 6.29}, "Ga1": {"Vzz_1e21_V_per_m2": -3.22, "asymmetry": 0.91, "Vzz_axis": "along c", "isotope": "69Ga", "quadrupole_coupling_size_MHz": 13.3, "highest_NQR_line_MHz": 7.53}, "Ga2": {"Vzz_1e21_V_per_m2": 0.87, "asymmetry": 0.63, "Vzz_axis": "at 89° to its shortest bond (to Sn)", "isotope": "69Ga", "quadrupole_coupling_size_MHz": 3.6, "highest_NQR_line_MHz": 1.92}, "Sn1": {"Vzz_1e21_V_per_m2": 15.9, "asymmetry": 0.13}, "Sn2": {"Vzz_1e21_V_per_m2": -14.0, "asymmetry": 0.36}, "Sn3": {"Vzz_1e21_V_per_m2": 5.59, "asymmetry": 0.82}, "Sn4": {"Vzz_1e21_V_per_m2": -16.3, "asymmetry": 0.11}}}, "structure": {"cell": {"a": 18.579, "b": 4.896, "c": 10.567, "beta": 124.16}, "sites": [["Ba", "2a", 0, 0, 0], ["Ba", "4i", 0.3194, 0, 0.3106], ["Ga", "4i", 0.1483, 0, 0.8781], ["Ga", "4i", 0.3313, 0, 0.702], ["Sn", "2c", 0, 0, 0.5], ["Sn", "4i", 0.1562, 0, 0.4188], ["Sn", "4i", 0.3308, 0, 0.9644], ["Sn", "4i", 0.4922, 0, 0.7206]], "relaxed_in": "r²SCAN", "starting_structure": "a calculated one from the Alexandria database"}, "ground_state": {"method": "r²SCAN", "program": "dft", "energy_above_hull_meV_per_atom": 96, "magnetic_order": "none"}, "notes_on_the_results": {"notes": ["At Ga2, a coarser mesh of k-points changes the gradient by 9%.", "By Löwdin's projections, Ga1's p orbital along the axis of Vzz holds 0.71 electrons, and the two across it 0.62 each on average; Ga2's p orbital along the axis of Vzz holds 0.70 electrons, and the two across it 0.71 each on average. These counts move charge from anions to cations, so they compare only between sites with like neighbours, and to about 0.03 electron. In our tests an imbalance of under 0.2 electron followed the gradient poorly.", "At Ba1, Ba2, Sn1, Sn2, Sn3 and Sn4, a coarser mesh of k-points may change the gradient by up to a quarter, or by 0.04 × 10²¹ V/m² where it is small.", "Where the asymmetry is near 1, Vzz's sign and axis say little."]}, "run_times": {"this_property": ["r²SCAN single point with electric field gradients, 2 runs (14 atoms): 19 s (540 k-points) and 19 s (240 k-points) on 16 vCPUs (AMD EPYC).", "r²SCAN single point (14 atoms, 240 k-points): 20 s on 16 vCPUs (AMD EPYC).", "Together these used 15 vCPU-minutes."]}}